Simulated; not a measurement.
{"formula": "Mg2AgGe", "space_group": "P4/mmm", "property": "electric field gradients and quadrupole couplings", "method": {"name": "r²SCAN", "program": "dft", "known_error": "In our tests on 74 crystals, 83 quadrupole couplings of various elements lay typically 10% from the measured ones, and within 25% four times in five, though small ones can be far off."}, "notes": ["The gradients are for atoms at rest. Vzz is the tensor's principal value of largest size. A coupling is the size of eQVzz/h, for the isotope's tabulated quadrupole moment Q (Stone, IAEA, INDC(NDS)-0833, 2021)."], "caution": "Some of these results are doubtful; see the notes after them.", "structure": {"cell": {"a": 3.359, "c": 6.551}, "sites": [["Mg", "2g", 0, 0, 0.2475], ["Ag", "1c", 0.5, 0.5, 0], ["Ge", "1d", 0.5, 0.5, 0.5]], "relaxed_in": "r²SCAN", "starting_structure": "a calculated one from the Alexandria database"}, "values": {"sites": {"Mg": {"Vzz_1e21_V_per_m2": -0.24, "asymmetry": 0.0, "Vzz_axis": "along c", "isotope": "25Mg", "quadrupole_coupling_size_MHz": 1.14, "highest_NQR_line_MHz": 0.341}, "Ag": {"Vzz_1e21_V_per_m2": 2.64, "asymmetry": 0.0}, "Ge": {"Vzz_1e21_V_per_m2": -2.31, "asymmetry": 0.0, "isotope": "73Ge", "quadrupole_coupling_size_MHz": 10.9, "highest_NQR_line_MHz": 1.82}}}, "ground_state": {"method": "r²SCAN", "program": "dft", "energy_above_hull_meV_per_atom": 149, "magnetic_order": "none"}, "notes_on_the_results": {"notes": ["At Ag and Ge, a coarser mesh of k-points may change the gradient by up to a quarter, or by 0.04 × 10²¹ V/m² where it is small."]}, "run_times": {"this_property": ["r²SCAN single point with electric field gradients (4 atoms, 13,750 k-points): 12 s on 16 vCPUs (AMD EPYC).", "r²SCAN single point with electric field gradients (4 atoms, 5,202 k-points): 17 s on 4 vCPUs (AMD EPYC).", "Together these used 4.3 vCPU-minutes."]}}